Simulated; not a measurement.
{"formula": "Ag2CuPS4", "space_group": "I-4", "property": "lattice thermal conductivity", "of": {"temperature_K": 300}, "method": {"name": "the phonons' Boltzmann equation with three-phonon, four-phonon and isotope scattering, and wave-like tunnelling between branches, on forces from r²SCAN", "program": "The DFT code, phono3py 4.13 and FourPhonon 1.3, with our own scripts for the force constants", "known_error": "In our tests near 300 K, some in PBEsol, crystals that were too anharmonic for this method or had imaginary modes came out at 0.3 to 4 times the measured value."}, "notes": ["Ag and Cu are ordered here on sites with like surroundings, over which a real sample may mix them at random. The conductivity is the ordered model's. Scattering by disorder is left out, so the disordered alloy's may be several times lower, above all where it mixes unlike masses.", "An element's sites are numbered in the order in which the structure lists them.", "Wavevectors q are in the reciprocal axes of the conventional cell.", "The remaining notes are on the crystal's structure and ground state.", "r²SCAN puts Cu's and Ag's filled d levels too high, so such a compound's gap is typically 0.6 to 1.1 eV too narrow, and can close."], "caution": "Some of these results are doubtful; see the notes after them.", "values": {"conductivity_W_per_m_K": null}, "structure": {"cell": {"a": 5.645, "c": 10.004}, "sites": [["Ag", "2a", 0, 0, 0], ["Ag", "2c", 0, 0.5, 0.25], ["Cu", "2b", 0, 0, 0.5], ["P", "2d", 0, 0.5, 0.75], ["S", "8g", 0.1927, 0.27, 0.6307]], "relaxed_in": "r²SCAN", "starting_structure": "a calculated one from the Alexandria database"}, "ground_state": {"method": "r²SCAN", "program": "dft", "energy_above_hull_meV_per_atom": 7, "magnetic_order": "none"}, "notes_on_the_results": {"notes": ["The conductivity isn't settled, since at 300 K the calculated widths of its phonons are on average 8.5% of their frequencies, and we trust this perturbation theory only up to 8%. The fitted force constants give no imaginary phonon.", "The solution itself came to 0.48 W/(m K), as a mean over directions. That and the figures below may be far off, and count as no values. In our tests, crystals that were too anharmonic mostly came out at 0.4 to 0.9 times their measured conductivities, but CuI at 4 times. The force constants were fitted to the forces in 178 randomly displaced supercells, with Born charges found by perturbation theory with r²SCAN.", "By direction, the solution came to 0.53 W/(m K) in the plane of a and b, and 0.39 along c.", "The heat capacity is 1.86 MJ/(m³ K). In displacements as large as classical thermal motion's, the cubic forces are 23% of the harmonic ones. The strongest bonds set that figure, which says little of a loosely held atom. Over all the modes, most of which carry little heat, the phonons' widths are on average 8.5% of their frequencies. Four-phonon collisions make 31% of the scattering of those that carry the heat.", "Half of the heat is carried by phonons below 37 cm⁻¹, and nine tenths below 181, in a spectrum that reaches 510 and whose widest gap runs from 389 to 475. Half is carried by free paths of over 2.1 nm, in modes that hold 3.2% of the heat capacity. Half is carried by phonons that are faster than 1.2 km/s, and half by those that live longer than 2.0 ps. These medians follow whichever modes still carry the heat, so more scattering can raise them.", "By frequency, in steps of 50 cm⁻¹ from zero, the shares of the heat are 71, 12, 3, 4, 1, 2, 1, 0, 0 and 5%. By branch, counted from the lowest at each wavevector, the first 6 carry 12, 17, 13, 12, 21 and 5%, and the other 18 together 20%.", "These are the 8 modes with the largest shares of the heat on this mesh of 1,210 wavevectors, each with its number of equivalent wavevectors, its frequency, speed and lifetime, and their joint share: branch 5 at q = (1/11, 1/11, 0), ×4, 34 cm⁻¹, 4.2 km/s, 6.4 ps, 5.1%; branch 5 at q = (0, 0, 1/5), ×2, 26 cm⁻¹, 3.6 km/s, 10 ps, 4.5%; branch 5 at q = (1/11, 0, 1/5), ×8, 37 cm⁻¹, 3.2 km/s, 3.9 ps, 4.1%; branch 4 at q = (1/11, 0, 0), ×4, 23 cm⁻¹, 4.1 km/s, 3.5 ps, 3.0%; branch 5 at q = (1/11, 1/11, 1/5), ×8, 44 cm⁻¹, 3.0 km/s, 2.5 ps, 2.0%; branch 2 at q = (1/11, 0, 0), ×4, 11 cm⁻¹, 2.0 km/s, 5.4 ps, 1.1%; branch 5 at q = (2/11, 0, 0), ×4, 44 cm⁻¹, 3.1 km/s, 2.6 ps, 1.0%; branch 5 at q = (1/11, 2/11, 0), ×4, 51 cm⁻¹, 3.4 km/s, 2.2 ps, 1.0%. The modes nearest Γ also stand for the longer waves that the mesh misses, so their shares, and those of the lowest frequencies, depend on the mesh. The four-phonon rates are sampled at random, so the lifetime and share of a mode that is scattered mostly that way can be far off.", "It would be 38% higher without four-phonon scattering, the same with one isotope of each element, and 4% lower by relaxation times, which treat every collision as resisting the flow. Tunnelling between modes gives 38% of it, or 0.18 W/(m K), which is left out of the shares of the heat above. Our own correction for the longest sound waves, which phono3py's mesh samples poorly, gives 6% of the conductivity. In grains of 100 nm, whose walls scatter every phonon, it is 0.46 W/(m K), or 96% as much. Of the heat in those grains, tunnelling aside, half is carried below 37 cm⁻¹ and nine tenths below 212, and the lowest three branches carry 43%. With the bulk crystal's tunnelling, the conductivity within such a grain is 0.51 W/(m K) along a, 0.51 along b and 0.37 along c. Tunnelling isn't calculated again for the mean values without four-phonon scattering, with one isotope of each element and in grains, but is held at 0.18 W/(m K).", "By the fitted force constants, the lowest optical mode at Γ is 19 cm⁻¹, moving the atoms mostly perpendicular to c, with 75% of its kinetic energy on Ag (46% on Ag2 and 28% on Ag1) and 16% on S; and the lowest mode of the waves that double the cell, at q = (1/2, 0, 1/2), is 27 cm⁻¹, with 68% of its kinetic energy on Ag (34% on Ag2 and 34% on Ag1), 18% on S and 12% on Cu. Under 40 cm⁻¹ the fit can be off by tens of cm⁻¹, and can hide a weak instability.", "At 300 K its phonons are strongly damped. Heat then also shifts their frequencies, which is left out, and can change the value by a third or more.", "A separate calculation of its harmonic spectrum, by frozen waves, found no imaginary mode at its own wavevectors."]}, "run_times": {"this_property": ["Drawing of randomly displaced supercells: 2 s on 4 vCPUs (AMD EPYC).", "r²SCAN single point, 66 runs: from 7 s (40 atoms, 9 k-points) to 15 s (40 atoms, 12 k-points) on 16 vCPUs, summing to 11 min.", "r²SCAN single point, 116 runs: from 8 s (24 atoms, 12 k-points) to 32 s (32 atoms, 12 k-points) on 4 vCPUs (AMD EPYC), summing to 38 min.", "r²SCAN DFPT permittivity and Born charges with their ground state (8 atoms, 5×5×5 k-mesh, further k-points of its own for the field's response): 14 s on 16 vCPUs (AMD EPYC).", "phono3py and FourPhonon, phonon Boltzmann transport with three-phonon scattering and randomly sampled four-phonon processes, after a fit of force constants to given forces (8 atoms, 1,210 three-phonon q-points): 2.8 min on 16 vCPUs (AMD EPYC).", "Together these used 6.4 vCPU-hours."]}}